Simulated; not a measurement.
{"formula": "AgAuAl2Te4", "space_group": "I-42m", "property": "piezoelectric response", "method": {"name": "r²SCAN+rVV10, from the Berry phases and stresses of strained cells, the Born charges and the vibrations at Γ, at 0 K, with the response to a field in r²SCAN", "program": "dft", "known_error": "In our tests of r²SCAN on three crystals like wurtzite, d₃₃ was 2 to 20% from the measured one, and a soft crystal's coefficients, or those whose electrons' and atoms' parts largely cancel, can be much further off."}, "notes": ["The coefficients are the independent ones of one domain, in Voigt's notation, with x along a and y in the plane of a and b. e is for a held strain, and d for a free crystal. Both change sign in the inverted crystal.", "The values leave out spin–orbit coupling.", "The remaining notes are on the crystal's structure and ground state.", "r²SCAN+rVV10 puts Cu's and Ag's filled d levels too high, so such a compound's gap is typically 0.6 to 1.1 eV too narrow, and can close.", "With spin–orbit coupling a gap in r²SCAN+rVV10 is usually too narrow, so it needn't be nearer the real one than the gap without."], "caution": "Some of these results are doubtful; see the notes after them.", "values": {"largest_longitudinal_e_C_per_m2": 0.11, "largest_longitudinal_d_pC_per_N": null, "largest_shear_d_pC_per_N": null, "size_of_hydrostatic_d_pC_per_N": 0.0, "largest_longitudinal_g_mV_m_per_N": null, "largest_thickness_coupling_k2_percent": 0.1, "largest_shear_thickness_coupling_k2_percent": 0.5, "largest_clamped_film_e31f_C_per_m2": 0.11, "largest_harvesting_figure_GPa": 0.13, "e_C_per_m2": {"e14": -0.1, "e36": -0.08}, "d_pC_per_N": null, "elastic_constants_GPa": {"C11": 68.0, "C12": 48.5, "C13": 47.1, "C33": 71.7, "C44": 20.5, "C66": 25.4}}, "structure": {"cell": {"a": 6.105, "c": 12.846}, "sites": [["Ag", "2a", 0, 0, 0], ["Au", "2b", 0, 0, 0.5], ["Al", "4d", 0, 0.5, 0.25], ["Te", "8i", 0.2482, 0.2482, 0.3694]], "relaxed_in": "r²SCAN+rVV10", "starting_structure": "a calculated one from the Alexandria database"}, "ground_state": {"method": "r²SCAN+rVV10", "program": "dft", "energy_above_hull_meV_per_atom": 53, "magnetic_order": "none"}, "notes_on_the_results": {"notes": ["Strain coefficients, for a free crystal, as calculated but too unsure to count: d₁₄ = −4.8 and d₃₆ = −3.1 pC/N.", "The longitudinal e is largest in size along (x, y, z) = (0.58, 0.58, 0.58), at −0.11 C/m². Of that, +0.71 comes from the electrons with the atoms held, and −0.82 from the atoms' shifts.", "A plate's most nearly longitudinal thickness vibration has a coupling k² of up to 0.1%, with the plate's normal along (x, y, z) = (0.57, 0.57, 0.59). Along it, the static permittivity with the cell held is 11.3, and the stiffness against stretching is 84 GPa. A shear thickness vibration's k² is up to 0.5%, with the normal along the lattice's [110]. Its motion is along (x, y, z) = (0.00, 0.00, 1.00), with an e of 0.10 C/m² in size and a stiffness at zero field of 20.5 GPa. The static permittivity along that normal is 11.5.", "In a film that its substrate holds in the plane, the transverse coefficient e₃₁,f, which is the charge on its faces for a stretch in the plane, is up to 0.11 C/m² in size, with the film's normal along (x, y, z) = (0.58, 0.58, 0.57). With that normal, e₃₁,f is +0.11 C/m² for a stretch along (x, y, z) = (−0.40, −0.40, 0.82), against +0.10 for one across that. Of the +0.11, −0.76 comes from the electrons with the atoms held, and +0.87 from the atoms' shifts, to which the vibration at 274 cm⁻¹ (82% Al and 18% Te, by kinetic energy) gives +0.45. The harvesting figure e₃₁,f²/ε is up to 0.13 GPa, with the normal along (x, y, z) = (0.58, 0.58, 0.57), where the film's relative permittivity is 11.4.", "The strain coefficients d are too unsure to count one by one, since together they would change by more than a quarter with C₁₁, C₂₂, … C₆₆ each 1 GPa stiffer and the vibrations stiffer by their likely error. Most of that change comes from the vibrations, the lowest of which is at 27 cm⁻¹. So stiffened, the largest longitudinal d would be 1.7 pC/N, a plate's largest voltage coefficient g would be 17.4 mV m/N and the largest shear coefficient would be 3.1 pC/N. The crystal isn't polar, so an equal pressure on all sides gives no polarisation.", "Those oversensitive figures came out as follows: the largest longitudinal d 2.4 pC/N, a plate's largest g 24.3 mV m/N and the largest shear coefficient 4.8 pC/N.", "The electrons' and the atoms' parts largely cancel, so e and the figures that follow from it are rough."]}, "run_times": {"this_property": ["r²SCAN+rVV10 finite-difference Γ-point phonons with their ground state (8 atoms, 144 k-points): 1.9 min on 16 vCPUs (Intel Xeon).", "r²SCAN DFPT permittivity and Born charges with their ground state (8 atoms, 144 k-points, further k-points of its own for the field's response): 22 s on 16 vCPUs (AMD EPYC).", "r²SCAN+rVV10 single point with Berry-phase polarisation (8 atoms, 8×8×8 k-mesh): 51 s on 4 vCPUs (Intel Xeon).", "r²SCAN+rVV10 single point with Berry-phase polarisation, 4 runs (8 atoms, 8×8×8 k-mesh): 15 to 38 s each on 16 vCPUs (Intel Xeon), summing to 1.8 min.", "Together these used 69 vCPU-minutes."]}}